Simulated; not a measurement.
{"formula": "LiTaTeO6", "space_group": "R3", "property": "effective masses", "method": {"name": "r²SCAN without spin–orbit coupling or phonons, as the bare bands' conductivity masses, averaged over each edge's carriers at 300 K", "program": "The DFT code and BoltzTraP2 26.3.1", "known_error": "We have no test on bands as narrow as its holes', whose masses depend strongly on the functional, and whose real carriers often hop as small polarons, while in our tests the electrons' masses of 12 semiconductors were 8% off HSE06's."}, "notes": ["A carrier's mass is the harmonic mean over directions.", "The distance to the next band is the least at one k-point, among the states within 0.1 eV of the edge.", "Coordinates of k are in the reciprocal axes of the conventional cell.", "The remaining notes are on the crystal's structure and ground state.", "In a wide-gap oxide of Ti, V, Nb, Ta, Mo or W, the gap in r²SCAN is typically 0 to 15% below the measured edge of absorption, by our tests."], "values": {"electron_mass_mₑ": 0.65, "electron_masses_by_direction_mₑ": {"in the ab plane": 0.67, "along c": 0.61}, "electron_density_of_states_mass_mₑ": 1.4, "effective_density_of_conduction_states_at_300_K_per_cm3": 4.1e+19, "conduction_bottom_at": "zone-boundary point k = (0, 0.5, 1)", "distance_to_the_next_conduction_band_eV": 1.93, "hole_mass_mₑ": 4.0, "hole_masses_by_direction_mₑ": {"in the ab plane": 4.9, "along c": 2.9}, "hole_density_of_states_mass_mₑ": 9.9, "effective_density_of_valence_states_at_300_K_per_cm3": 7.8e+20, "valence_top_at": "near k = (0.09, 0.05, 0.17)", "distance_to_the_next_valence_band_eV": 0.0}, "structure": {"cell": {"a": 5.124, "c": 13.428}, "sites": [["Li", "3a", 0, 0, 0], ["Ta", "3a", 0, 0, 0.28], ["Te", "3a", 0, 0, 0.7807], ["O", "9b", 0.0137, 0.4064, 0.536], ["O", "9b", 0.0458, 0.7065, 0.3691]], "relaxed_in": "r²SCAN", "starting_structure": "a calculated one, made by putting other elements into a structure from the Materials Project or the Crystallography Open Database and relaxing it with the learned potential PET-OMat"}, "ground_state": {"method": "r²SCAN", "program": "dft", "energy_above_hull_meV_per_atom": 0, "magnetic_order": "none"}, "run_times": {"this_property": ["r²SCAN single point with band energies, 2 runs (9 atoms, 98 k-points): 5 s (bands at 1 k-point) and 9 s (bands at 90 k-points) on 4 vCPUs.", "r²SCAN single point with band energies, 4 runs (9 atoms, 98 k-points): from 9 s (bands at 284 k-points) to 12 s (bands at 320 k-points) on 16 vCPUs, summing to 40 s.", "BoltzTraP2, band interpolation and Boltzmann transport (9 atoms, 4 bands, 598 irreducible k-points): 10 s on 4 vCPUs (AMD EPYC).", "Together these used 12 vCPU-minutes."]}}